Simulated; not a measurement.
{"formula": "ScPtAg", "space_group": "Cmcm", "property": "orbital make-up of the electronic states", "method": {"name": "r²SCAN, with Löwdin's projections of the states", "program": "our DFT code", "known_error": "In our tests on 61 crystals, our DFT code and VASP agreed within 0.05 eV on a centre and 1 point on a share nine times in ten, but another choice of orbitals often changes a share by 10 to 60% of itself, and typically moves a centre by 0.1 eV, or by 0.3 for an early metal's d and 0.7 for a metal's p."}, "notes": ["Our DFT code projects the states on free atoms' orbitals, made orthogonal by Löwdin's method, and our own script averages over energy, so counts and shares are approximate.", "A shell's centre is the mean energy of the middle 80% of its filled states, over all its element's atoms, and its marks are the means around their 10% and 90% points. Its count includes its share of the bonds, so a formally empty shell has one too.", "Energies are from the Fermi level, and states are counted down to −12 eV, or −17 for Sc 3d. A shell may have gaps between its marks, so its centre is a mean and needn't be a level. Weight in a distant band can pull a mark far out, and the centre too.", "Densities of states are of both spins, and are converged to about 5%, except beside narrow peaks and in dips. Those at the Fermi level are averaged over about 0.1 eV, so beside a steep edge they take in its tail.", "The rest of the states lies in shells that aren't named, such as most elements' outer s, or in no orbital, as between the atoms. Most metals' empty p shells aren't projected on, so their neighbours' counts and shares take in part of that weight.", "The d shell of Sc is wide enough to take in part of the neighbours' states, so its weight in the filled states and at the Fermi level can be too high.", "These states are calculated without spin–orbit coupling, which would split Pt 5d."], "values": {"filled_shells": {"Sc 3d": {"electrons_per_atom": 1.8, "centre_eV": -2.75, "lower_mark_eV": -5.5, "upper_mark_eV": -0.3}, "Pt 5d": {"electrons_per_atom": 9.0, "centre_eV": -3.53, "lower_mark_eV": -5.1, "upper_mark_eV": -2.1}, "Ag 4d": {"electrons_per_atom": 9.8, "centre_eV": -5.15, "lower_mark_eV": -6.2, "upper_mark_eV": -3.7}}, "states_at_the_fermi_level_per_eV_per_atom": 0.47, "mean_states_per_eV_per_atom_in_ranges_from_the_fermi_level": {"−1.5 to 0 eV": 0.35, "−0.3 to 0 eV": 0.49, "0 to 0.3 eV": 0.35, "0 to 1.5 eV": 0.5}, "shares_at_the_fermi_level_percent": {"Sc 3d": 51, "Pt 5d": 9, "Ag 4d": 2, "the rest": 38}, "states_at_the_fermi_level_per_eV_per_atom_of_its_element": {"Sc 3d": 0.71, "Pt 5d": 0.13, "Ag 4d": 0.034}}, "structure": {"cell": {"a": 3.458, "b": 13.921, "c": 4.358}, "sites": [["Sc", "4c", 0, 0.0878, 0.25], ["Pt", "4c", 0, 0.429, 0.25], ["Ag", "4c", 0, 0.7603, 0.25]], "relaxed_in": "r²SCAN", "starting_structure": "a calculated one from the Alexandria database"}, "ground_state": {"method": "r²SCAN", "program": "our DFT code", "energy_above_hull_meV_per_atom": 55, "magnetic_order": "none"}, "notes_on_the_results": {"notes": ["Within 1.5 eV of the Fermi level the density of states, per eV and atom and averaged over about 0.1 eV, is highest (1.33) at the upper end of that range. Within 1.5 eV of the Fermi level it is lowest (0.30) at −0.90 eV."]}, "run_times": {"this_property": ["Our DFT code, r²SCAN single point with density of states (6 atoms, 968 k-points, 6,000-point k-mesh for the density of states): 26 s on 16 vCPUs (AMD EPYC)."]}}